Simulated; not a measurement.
{"material": "amorphous SiO₂/largely crystalline HfO₂ with an oxide layer of 75% W and 25% Ge", "family": "dipole layers between amorphous silica and largely crystalline hafnia", "design": {"dopant": "W", "codopant": "Ge", "share": 25}, "added_cations_1e14_per_cm2": {"Ge": 1.81, "W": 5.44}, "method": "Learned potentials made this structure. NEP89 quenched the two films, and PET-MAD relaxed them, and then, with every mass set to 25 u, melted the middle of the stack at 5000 K, held it at 3200 K for 4.5 ps, cooled it to 1400 K in 9 ps and then to 100 K, and relaxed it. r²SCAN at 500 eV (PAW, Γ point, dipole correction) then relaxed it for up to 12 steps, towards 0.12 eV/Å. Atoms tagged 0 stayed where the potentials put them, and those tagged 2 moved as one body. The undoped stacks' and crystalline oxides' values were calculated beforehand in the DFT code, with the same PAW files. A threshold shift is the vacuum step of a blank, which is the same stack with a layer of HfO₂, less this stack's.", "check_against_measurements": "This method missed its check: for six elements, differences between mean shifts were 0.32 V off, where 0.25 was allowed and predicting no change gives 0.44. That supports a large change's direction, and not its size. The other quantities are unchecked. No measured shift was compared for Ge. No measured shift was compared for W.", "limits": "There is no silicon channel, gate metal or fixed charge, and the layer was put at the interface by hand. The potentials have no explicit long-range electrostatics. PET-MAD's energies favour large dipoles more than r²SCAN's do, so it probably exaggerates differences between layers. The slab's free faces can set its gap. The melt's height is fixed by an assumed volume for each oxide, which the added thickness mostly repeats.", "note": "This is one small glass. Its step scatters from glass to glass by 0.6 to 1.2 V, depending on the layer, so only the mean of many is a prediction. A state's shares are as the DFT code divides it among the atoms, and another division would give other shares.", "zero_of_the_shifts": "The blank only adds HfO₂ to HfO₂, which should shift nothing, yet its vacuum step lies 0.26 ± 0.05 V from that of the stack with no layer, for an unknown cause. So the zero of these shifts is unsure by about that much, and those from the blank were mostly more negative than the measured ones.", "threshold_shift_of_all_cells_V": {"mean": -0.291, "standard_error": 0.09, "cells": 120, "mean_from_the_stack_with_no_layer": -0.028}, "r2SCAN": {"vacuum_step_hafnia_less_silica_eV": -2.786, "slab_gap_eV": 2.719, "highest_filled_state_shares": {"O": 0.96, "Si": 0.01, "Hf": 0.01, "Ge": 0.0, "W": 0.02}, "lowest_empty_state_shares": {"O": 0.39, "Si": 0.0, "Hf": 0.09, "Ge": 0.0, "W": 0.52}, "threshold_shift_V": 1.141, "largest_force_left_eV_per_angstrom": 0.113, "dopants": {"Ge": {"effective_coordination_number": 3.97, "oxygen_bond_angstrom": 1.764, "share_of_its_oxygens_on_Si": 0.29, "share_of_its_oxygens_on_Hf": 0.29}, "W": {"effective_coordination_number": 4.35, "oxygen_bond_angstrom": 1.821, "share_of_its_oxygens_on_Si": 0.04, "share_of_its_oxygens_on_Hf": 0.62}}, "Si_O_Si_bridges": 46, "oxygens_on_one_Si": 4, "O_O_bonds": 0}, "structure_from_the_learned_potentials": {"cell_angstrom": [10.5, 10.5, 30.0], "elements": "O Si Si O O Si Si O O Si O O Si O O O O O Si O O O O O O O O O Si O O Si O O O Si Si O O O Si O O O Si O O Si O O Si Si Si O Si O O O O Si O O Si Si Si O Si Si O O O O O O Hf O Hf Hf O O O O Hf Hf O Hf O O O O O O Hf Hf O O Hf Hf O O Hf O O Hf Hf O O O O Hf Hf O O Hf O O Hf O O O O O Hf O O Hf O Hf O Hf O O O O Hf O O O Hf O O O O Hf Ge O O W O O O O W O Ge W O O O O W O O O O O O O O O O O W W", "tags": "011101000001011010001111010101010000000011110111101000111001010111011001112211222121221112221211221122122221111211211122121212111222221211221121111111111111111111111111111111", "positions_angstrom": [[0.079, 10.281, 7.511], [8.717, 3.639, 11.416], [8.766, 6.71, 12.368], [1.175, 3.656, 9.666], [1.404, 2.57, 7.307], [7.125, 3.19, 8.98], [5.028, 10.358, 6.875], [2.867, 2.865, 5.197], [10.083, 4.404, 7.531], [9.795, 4.608, 5.919], [2.537, 8.238, 8.28], [7.693, 2.675, 12.217], [1.362, 2.436, 5.686], [0.862, 9.996, 12.176], [8.54, 3.425, 9.781], [9.0, 10.304, 5.352], [8.193, 7.89, 11.389], [5.268, 10.115, 8.455], [1.043, 3.939, 8.107], [8.203, 4.44, 5.568], [8.404, 9.199, 9.029], [5.488, 5.71, 11.688], [10.273, 3.296, 11.79], [0.503, 8.929, 9.84], [4.459, 1.349, 6.572], [1.92, 0.627, 9.987], [0.972, 0.906, 5.295], [6.396, 7.246, 9.672], [0.024, 10.211, 5.874], [1.789, 5.025, 11.905], [4.045, 9.175, 6.342], [3.053, 1.136, 11.031], [6.815, 3.069, 7.351], [0.403, 8.743, 5.352], [2.076, 5.134, 7.712], [9.358, 0.05, 8.563], [3.682, 5.298, 7.934], [0.218, 3.483, 5.159], [10.279, 6.094, 5.47], [7.656, 1.917, 5.232], [5.631, 5.837, 10.061], [2.381, 2.47, 11.688], [8.398, 5.219, 11.795], [4.461, 1.333, 10.318], [0.621, 7.326, 6.092], [4.108, 5.631, 9.472], [4.814, 9.628, 16.009], [5.723, 0.48, 9.766], [6.428, 9.792, 10.641], [2.228, 7.192, 5.882], [2.305, 9.28, 12.631], [4.264, 2.882, 6.043], [7.805, 0.562, 6.097], [8.265, 0.832, 7.642], [0.644, 10.341, 10.583], [6.696, 1.728, 9.505], [6.337, 4.524, 9.444], [6.435, 10.212, 6.093], [4.238, 3.925, 7.301], [1.286, 6.546, 11.612], [4.31, 6.599, 7.181], [1.19, 6.547, 9.983], [3.308, 7.849, 6.891], [1.281, 3.606, 11.284], [1.133, 7.77, 8.938], [9.858, 0.67, 9.982], [7.058, 3.302, 5.78], [7.371, 8.527, 10.14], [3.351, 10.329, 11.949], [5.545, 3.432, 5.164], [0.199, 7.421, 7.677], [8.234, 6.976, 13.886], [8.554, 3.596, 17.043], [10.05, 0.298, 21.01], [4.214, 3.769, 23.315], [0.332, 3.771, 24.79], [5.824, 8.975, 20.725], [5.752, 5.519, 20.537], [5.629, 5.524, 22.832], [3.099, 5.518, 23.027], [2.774, 0.267, 24.838], [8.549, 2.021, 14.714], [6.877, 2.018, 24.416], [0.08, 5.588, 20.695], [8.351, 5.519, 23.028], [6.878, 9.017, 24.416], [4.605, 2.348, 19.408], [0.718, 3.567, 16.843], [9.809, 4.436, 14.597], [8.023, 7.267, 24.839], [5.582, 3.772, 24.788], [5.626, 2.021, 22.83], [8.78, 0.246, 19.158], [1.628, 9.016, 24.417], [9.855, 2.118, 19.111], [9.65, 3.768, 21.155], [1.628, 5.517, 24.418], [4.215, 7.269, 23.317], [9.637, 7.233, 21.323], [9.39, 5.592, 19.09], [1.628, 2.018, 24.416], [0.332, 0.271, 24.789], [2.446, 0.818, 17.52], [9.465, 3.768, 23.316], [9.464, 7.27, 23.316], [0.332, 7.273, 24.792], [0.377, 2.022, 22.832], [1.529, 7.013, 20.516], [2.145, 9.472, 19.99], [7.994, 7.085, 18.343], [3.078, 7.52, 19.378], [3.1, 9.018, 23.028], [3.234, 2.548, 15.321], [6.13, 1.83, 20.674], [8.024, 0.267, 24.838], [4.32, 3.996, 21.214], [6.685, 2.097, 13.844], [6.883, 3.748, 20.762], [2.773, 7.265, 24.84], [3.1, 2.02, 23.027], [4.507, 8.884, 19.168], [8.35, 9.019, 23.028], [3.516, 0.347, 19.21], [2.774, 3.768, 24.841], [5.244, 0.435, 18.141], [9.464, 0.269, 23.314], [5.673, 0.35, 13.61], [8.261, 3.748, 19.034], [6.892, 7.371, 20.162], [4.213, 0.269, 23.315], [5.582, 0.273, 24.788], [0.379, 5.523, 22.833], [8.35, 2.02, 23.026], [5.581, 7.272, 24.791], [0.382, 8.816, 20.743], [0.378, 9.022, 22.832], [2.886, 3.472, 17.88], [7.018, 6.997, 16.603], [6.879, 5.517, 24.417], [5.629, 9.022, 22.833], [4.589, 0.285, 21.098], [6.872, 5.291, 18.792], [8.024, 3.767, 24.84], [0.465, 2.203, 20.699], [4.793, 9.468, 14.21], [1.596, 4.157, 20.332], [2.287, 7.751, 12.066], [0.321, 8.772, 17.009], [10.38, 6.83, 12.341], [7.202, 10.498, 20.726], [1.825, 7.994, 17.822], [5.649, 7.92, 14.052], [5.175, 4.65, 13.226], [7.407, 9.44, 15.494], [7.145, 7.748, 15.016], [6.296, 10.413, 16.749], [7.4, 1.866, 19.069], [3.052, 9.207, 14.079], [7.43, 9.577, 18.082], [2.343, 1.879, 20.099], [3.262, 3.68, 19.586], [10.132, 10.386, 17.538], [9.497, 8.743, 19.353], [6.512, 4.202, 14.352], [9.563, 7.508, 17.01], [0.6, 1.693, 15.317], [3.936, 5.513, 19.273], [3.871, 5.265, 14.127], [4.903, 2.949, 12.818], [0.693, 8.975, 15.367], [6.484, 1.49, 15.998], [4.458, 7.268, 21.17], [1.968, 2.226, 16.416], [9.669, 3.114, 15.647]]}, "structure_after_r2SCAN": {"cell_angstrom": [10.5, 10.5, 30.0], "elements": "O Si Si O O Si Si O O Si O O Si O O O O O Si O O O O O O O O O Si O O Si O O O Si Si O O O Si O O O Si O O Si O O Si Si Si O Si O O O O Si O O Si Si Si O Si Si O O O O O O Hf O Hf Hf O O O O Hf Hf O Hf O O O O O O Hf Hf O O Hf Hf O O Hf O O Hf Hf O O O O Hf Hf O O Hf O O Hf O O O O O Hf O O Hf O Hf O Hf O O O O Hf O O O Hf O O O O Hf Ge O O W O O O O W O Ge W O O O O W O O O O O O O O O O O W W", "tags": "011101000001011010001111010101010000000011110111101000111001010111011001112211222121221112221211221122122221111211211122121212111222221211221121111111111111111111111111111111", "positions_angstrom": [[0.079, 10.281, 7.511], [8.765, 3.686, 11.312], [8.807, 6.742, 12.275], [1.206, 3.65, 9.662], [1.404, 2.57, 7.307], [7.142, 3.204, 8.961], [5.028, 10.358, 6.875], [2.867, 2.865, 5.197], [10.083, 4.404, 7.531], [9.795, 4.608, 5.919], [2.537, 8.238, 8.28], [7.695, 2.758, 12.088], [1.362, 2.436, 5.686], [0.898, 10.02, 12.147], [8.596, 3.437, 9.693], [9.0, 10.304, 5.352], [8.213, 7.918, 11.324], [5.268, 10.115, 8.455], [1.043, 3.939, 8.107], [8.203, 4.44, 5.568], [8.414, 9.2, 8.992], [5.552, 5.844, 11.641], [10.289, 3.303, 11.758], [0.506, 8.917, 9.843], [4.459, 1.349, 6.572], [1.915, 0.628, 9.93], [0.972, 0.906, 5.295], [6.406, 7.288, 9.593], [0.024, 10.211, 5.874], [1.818, 5.01, 11.904], [4.045, 9.175, 6.342], [3.057, 1.119, 10.967], [6.815, 3.069, 7.351], [0.403, 8.743, 5.352], [2.076, 5.134, 7.712], [9.358, 0.05, 8.563], [3.682, 5.298, 7.934], [0.218, 3.483, 5.159], [10.279, 6.094, 5.47], [7.656, 1.917, 5.232], [5.663, 5.883, 10.003], [2.377, 2.425, 11.681], [8.451, 5.264, 11.678], [4.465, 1.364, 10.275], [0.621, 7.326, 6.092], [4.131, 5.625, 9.469], [4.907, 9.795, 15.87], [5.735, 0.502, 9.744], [6.451, 9.821, 10.624], [2.228, 7.192, 5.882], [2.325, 9.285, 12.58], [4.264, 2.882, 6.043], [7.805, 0.562, 6.097], [8.265, 0.832, 7.642], [0.649, 10.342, 10.552], [6.715, 1.75, 9.509], [6.385, 4.553, 9.448], [6.435, 10.212, 6.093], [4.238, 3.925, 7.301], [1.327, 6.535, 11.598], [4.31, 6.599, 7.181], [1.235, 6.54, 9.974], [3.308, 7.849, 6.891], [1.308, 3.592, 11.272], [1.137, 7.765, 8.931], [9.851, 0.662, 9.988], [7.058, 3.302, 5.78], [7.375, 8.555, 10.09], [3.39, 10.265, 11.819], [5.545, 3.432, 5.164], [0.199, 7.421, 7.677], [8.242, 7.021, 13.784], [8.66, 3.855, 16.804], [10.185, 0.55, 20.715], [4.356, 4.024, 23.019], [0.474, 4.027, 24.494], [5.934, 9.232, 20.416], [5.868, 5.779, 20.259], [5.771, 5.779, 22.536], [3.241, 5.774, 22.731], [2.916, 0.523, 24.542], [8.615, 2.22, 14.543], [7.019, 2.273, 24.12], [0.22, 5.847, 20.397], [8.493, 5.774, 22.731], [7.02, 9.273, 24.12], [4.726, 2.626, 19.086], [0.825, 3.822, 16.533], [9.833, 4.667, 14.332], [8.165, 7.522, 24.543], [5.724, 4.027, 24.491], [5.768, 2.277, 22.534], [8.923, 0.502, 18.897], [1.77, 9.272, 24.121], [10.012, 2.363, 18.819], [9.771, 4.026, 20.862], [1.77, 5.773, 24.122], [4.357, 7.524, 23.02], [9.778, 7.49, 21.029], [9.523, 5.844, 18.81], [1.77, 2.273, 24.119], [0.474, 0.527, 24.493], [2.542, 1.073, 17.245], [9.607, 4.024, 23.019], [9.606, 7.526, 23.02], [0.474, 7.528, 24.496], [0.519, 2.278, 22.536], [1.66, 7.262, 20.194], [2.281, 9.712, 19.684], [8.107, 7.346, 18.097], [3.177, 7.763, 19.01], [3.242, 9.273, 22.731], [3.333, 2.762, 15.04], [6.238, 2.076, 20.364], [8.166, 0.523, 24.542], [4.431, 4.241, 20.919], [6.698, 2.264, 13.704], [6.994, 3.991, 20.49], [2.915, 7.521, 24.544], [3.242, 2.276, 22.73], [4.608, 9.101, 18.863], [8.492, 9.275, 22.731], [3.627, 0.597, 18.911], [2.916, 4.023, 24.545], [5.433, 0.655, 17.996], [9.606, 0.525, 23.018], [5.648, 0.537, 13.476], [8.384, 4.011, 18.788], [7.025, 7.627, 19.92], [4.355, 0.525, 23.018], [5.724, 0.528, 24.492], [0.521, 5.778, 22.537], [8.492, 2.275, 22.73], [5.723, 7.527, 24.495], [0.533, 9.066, 20.453], [0.52, 9.277, 22.535], [2.992, 3.726, 17.575], [7.032, 7.242, 16.431], [7.021, 5.773, 24.121], [5.771, 9.277, 22.536], [4.7, 0.538, 20.808], [6.998, 5.55, 18.549], [8.166, 4.023, 24.544], [0.605, 2.475, 20.402], [4.815, 9.636, 14.059], [1.702, 4.398, 20.019], [2.32, 7.736, 12.084], [0.376, 9.023, 16.712], [10.416, 6.86, 12.299], [7.32, 10.752, 20.462], [1.905, 8.253, 17.496], [5.698, 8.111, 13.876], [5.181, 4.807, 13.162], [7.496, 9.631, 15.264], [7.192, 7.93, 14.825], [6.407, 10.578, 16.55], [7.553, 2.116, 18.808], [3.085, 9.319, 14.027], [7.555, 9.755, 17.879], [2.487, 2.134, 19.825], [3.385, 3.938, 19.27], [10.201, 10.65, 17.232], [9.679, 8.992, 19.047], [6.536, 4.339, 14.262], [9.618, 7.755, 16.712], [0.684, 1.928, 15.03], [4.06, 5.76, 18.973], [3.888, 5.452, 14.064], [4.905, 3.122, 12.699], [0.713, 9.214, 15.064], [6.587, 1.67, 15.83], [4.589, 7.522, 20.882], [2.052, 2.464, 16.118], [9.742, 3.351, 15.393]]}, "run_times": ["melt and quench of 2 cells with the learned potential PET-MAD, 64 runs (174 atoms): 2,269 to 6,109 s each on 4 vCPUs (AMD EPYC, Intel Xeon).", "r²SCAN relaxation, 127 runs (174 atoms): 127 to 1,361 s each on 16 vCPUs (AMD EPYC, Intel Xeon).", "HSE06 single point, 4 runs (174 atoms): 421 to 807 s each on 16 vCPUs (AMD EPYC, Intel Xeon)."]}